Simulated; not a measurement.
{"formula": "NaLi2CuBr4", "space_group": "I-42m", "property": "point defect", "of": {"defect": "Mg on Cu's site"}, "method": {"name": "r²SCAN+rVV10 supercell at one k-point, searched from several starting structures in PBEsol, corrected for its size, and set against HSE06's band edges", "program": "VASP 6.6.1, with our DFT code for the band edges and the permittivity, and pydefect 0.10.1 for the correction"}, "notes": ["Charges from +1 to −1 were calculated, in a supercell of 48 atoms whose images lie 11.1 Å apart. There, at one mean-value k-point, away from Γ, VASP relaxed nine defect structures with PBEsol, and then, with r²SCAN+rVV10, the best at each charge that the defect held. A relaxation stops, often at its first step in the second functional, once it is predicted to gain under 4 meV more in the first or 8 meV in the second, and that gain is counted. One that runs out of steps may have up to 50 meV left. The size correction (after Kumagai and Oba) uses a static permittivity of 4.7.", "The remaining notes are on the crystal's structure and ground state.", "r²SCAN binds monovalent Cu in halides too weakly against divalent Cu and the metal, by 0.3 to 0.5 eV for each Cu atom in our tests against measurement. So it makes the real CuCl, CuBr and CuI unstable, and halides with less Cu too stable.", "r²SCAN+rVV10 puts Cu's and Ag's filled d levels too high, so such a compound's gap is typically 1 to 2 eV too narrow, and can close."], "caution": "Some of these results are doubtful; see the notes after them.", "structure": {"cell": {"a": 6.039, "c": 11.353}, "sites": [["Na", "2a", 0, 0, 0], ["Li", "4d", 0, 0.5, 0.25], ["Cu", "2b", 0, 0, 0.5], ["Br", "8i", 0.2263, 0.2263, 0.3675]], "relaxed_in": "r²SCAN+rVV10", "starting_structure": "a calculated one from the Alexandria database"}, "values": {"host_band_gap_eV": 4.03, "stable_charges": [1, 0], "further_charges_may_be_stable": true, "transition_levels": [{"charges": "+1/0", "above_valence_band_eV": null, "below_conduction_band_eV": null}], "formation_energy_with_fermi_level_at_valence_band_top_eV": {"+1": -0.17, "0": null, "-1": 7.17}, "formation_energy_with_fermi_level_in_mid_gap_eV": 1.85, "growth_for_these_energies": {"chemical_potentials_from_elements_at_0_K_eV": {"Mg": -3.73, "Cu": 0.0}, "in_equilibrium_with": ["the phases into which the crystal would decompose, in its place", "elemental Cu", "solid Cu₃Br₄ from OQMD", "solid LiBr from the Materials Project", "solid Li₆MgBr₈ from the Materials Project"]}, "unpaired_electrons": {"+1": 0, "0": 1}}, "ground_state": {"method": "r²SCAN+rVV10", "program": "our DFT code", "energy_above_hull_meV_per_atom": 66, "magnetic_order": "none"}, "notes_on_the_results": {"notes": ["Aligned by the mean electrostatic potential, HSE06's valence-band top lies 1.13 eV below r²SCAN+rVV10's, and its conduction-band bottom 0.26 eV above r²SCAN+rVV10's, whose gap is 2.64 eV with the supercell's settings. Unless it is said below, a deep level stays put while those edges move, so its depth changes by that edge's shift.", "It isn't known whether the defect can turn negative.", "At a charge of +1, it has 4 Br at 2.50 Å, where Cu had 4 Br at 2.45 Å. At a charge of 0 the defect has the localised electron. 31% of its orbital is on one Mg, with 42% in all on three Br nearby. The Mg's 4 bonds to Br, of 2.50 Å, lengthen by between 0.14 and 0.26 Å. The Mg moves 0.68 Å relative to those neighbours.", "At a charge of −1 it or the atoms near it can rearrange, but the best such structure that was found misses being stable by 0.18 eV where it comes nearest: it has 4 Br at 2.82 to 3.10 Å, 2 Li at 3.05 to 3.16 Å and 1 Na at 3.11 Å, where Cu had 4 Br at 2.45 Å, and lies 0.8 Å off the site, and one Br atom has moved 1.0 Å away from the defect's site.", "By these energies the crystal can't form from Br₂ at 1000 K and 1 bar (−1.08 eV for Br), so, of the growths that its competing phases allow, the one that needs the least of that gas is taken, whether or not it is the best. These energies put the crystal 66 meV per atom above its competing phases of other formulas, so it is taken as level with them, which narrows the chemical potentials' range or fixes them.", "The following capture's numbers are only for information, and aren't settled, since the energy of one of its two charges isn't. At a charge of 0 the defect can capture a hole from the valence-band top, which frees 3.13 eV. The atoms then move, by 11.4 amu^½ Å in mass-weighted distance, and give 1.60 eV to phonons, so the emission peaks at 1.53 eV. Of that relaxation, 0.24 eV is the correction for the cell's size, mostly for the ions' polarisation beyond it. The motion and its forces are only those within the cell. By the forces that set off that motion, the phonons' mean energy is 22 meV, and so the Huang–Rhys factor is 73. That makes the band 0.44 eV wide at half its height in the cold, and 0.70 eV at 300 K. The two states' parabolas cross 0.37 eV up, which is the classical barrier to capture without light. Any error in HSE06's gap passes into these energies.", "At a charge of −1 at least one starting structure didn't settle, or rearranged the whole cell, and is left out.", "At a charge of 0 the electron is loosely trapped. In our tests such ones came out up to 1.1 eV deeper than in HSE06, so that charge's energy and levels aren't settled.", "These numbers aren't settled, and are only for information. With the Fermi level at the valence-band top, the formation energy came out at 2.96 eV at a charge of 0. A localised carrier's energy is from an orbital of the distorted cell without it, and moves with its band edge from r²SCAN to HSE06. Counted from the valence-band top, the runs put the level (+1/0) at 3.12 eV.", "With the Fermi level less than 0.17 eV above the valence-band top its energy is below zero, so it would form until it had pushed the Fermi level back. No growth is in equilibrium with so unstable a crystal. Its own atoms' chemical potentials are on average 0.07 eV higher than those that are used, and one element's may be many times that, which would shift the formation energies, but not the levels.", "Only the nearest neighbours are listed, so longer bonds may be left out. HSE06 often makes so wide a gap too narrow, by a few tenths of an eV or, in the widest, by over 2 eV, so levels may lie further from one edge or both than is given, and one just inside the true gap may be missed. The edges' error also passes into the formation energies of charged states, and of those with a shallow or localised carrier."], "on_the_method": {"known_error": "Twenty donors' levels were 0.15 eV from measured ones on average, but the seven deeper than 0.1 eV were 0.4 off and the worst 1.4; formation energies were 0.5 eV off for Schottky and Frenkel pairs, nearly all in halides, and a like calculation of neutral oxygen vacancies was 0.8 eV off."}}, "run_times": {"this_property": ["Our DFT code, r²SCAN single point, 2 runs (8 atoms): 10 s (75 k-points) and 13 s (200 k-points) on 4 vCPUs (Intel Xeon).", "Our DFT code, r²SCAN single point with band energies, 3 runs (8 atoms): from 11 s (75 k-points, bands at 3 k-points) to 16 s (75 k-points, bands at 49 k-points) on 4 vCPUs (Intel Xeon), summing to 40 s.", "Our DFT code, HSE06 single point (8 atoms, 75 k-points): 33 s on 16 vCPUs (Intel Xeon).", "Our DFT code, r²SCAN DFPT Γ-point phonons, permittivity and Born charges with their ground state (8 atoms, 75 k-points, further k-points of its own for the field's response): 25 s on 16 vCPUs (Intel Xeon).", "pydefect, finite-size charge corrections, 11 runs: 2 s each on 4 vCPUs (Intel Xeon), summing to 22 s.", "Its runs, timed or not, include those on the perfect crystal, and any on an element, but not those behind its hull of competing phases."]}}